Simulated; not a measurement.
{"formula": "Tl2Sc2TeS6", "space_group": "C2/m", "property": "effective masses", "method": {"name": "r²SCAN+rVV10 without spin–orbit coupling or phonons, as the bare bands' conductivity masses, averaged over each edge's carriers at 300 K", "program": "The DFT code and BoltzTraP2 26.3.1", "known_error": "Without spin–orbit coupling, masses in compounds of Tl, Pb, Bi, Po or At can be far off, and in our tests on two lead chalcogenides were about four times the measured ones or more."}, "notes": ["A carrier's mass is the harmonic mean over directions.", "The distance to the next band is the least at one k-point, among the states within 0.1 eV of the edge.", "Spin–orbit coupling on its heavy atoms can change the masses markedly.", "Coordinates of k are in the reciprocal axes of the conventional cell.", "The remaining notes are on the crystal's structure and ground state.", "The gap in r²SCAN+rVV10 is typically 20 to 30% too narrow, by our tests.", "With spin–orbit coupling a gap in r²SCAN+rVV10 is usually too narrow, so it needn't be nearer the real one than the gap without."], "structure": {"cell": {"a": 6.553, "b": 11.343, "c": 7.774, "beta": 106.49}, "sites": [["Tl", "4g", 0, 0.1669, 0], ["Sc", "4h", 0, 0.3323, 0.5], ["Te", "2c", 0, 0, 0.5], ["S", "4i", 0.2757, 0, 0.3079], ["S", "8j", 0.2352, 0.1687, 0.6926]], "relaxed_in": "r²SCAN+rVV10", "starting_structure": "a calculated one from the Alexandria database"}, "values": {"electron_mass_mₑ": 0.36, "electron_masses_by_direction_mₑ": {"along b": 0.23, "at 3° from [101]": 0.31, "at 13° from [10−1]": 1.2}, "electron_density_of_states_mass_mₑ": 0.79, "effective_density_of_conduction_states_at_300_K_per_cm3": 1.8e+19, "conduction_bottom_at": "zone-boundary point k = (0.5, 0.5, −0.5)", "distance_to_the_next_conduction_band_eV": 0.58, "hole_mass_mₑ": 0.83, "hole_masses_by_direction_mₑ": {"at 4° from c": 0.4, "along b": 1.7, "at 4° from the normal to the bc plane": 1.8}, "hole_density_of_states_mass_mₑ": 2.1, "effective_density_of_valence_states_at_300_K_per_cm3": 7.4e+19, "valence_top_at": "near k = (0.14, 0, −0.48)", "distance_to_the_next_valence_band_eV": 0.21}, "ground_state": {"method": "r²SCAN+rVV10", "program": "dft", "energy_above_hull_meV_per_atom": 19, "magnetic_order": "none"}, "notes_on_the_results": {"notes": ["The valence band comes within 0.02 eV of its top at the zone-boundary point k = (0, 0, 0.5) too."]}, "run_times": {"this_property": ["r²SCAN+rVV10 single point with band energies, 6 runs (11 atoms, 32 k-points): from 7 s (bands at 198 k-points) to 25 s (bands at 266 k-points) on 16 vCPUs, summing to 74 s.", "r²SCAN+rVV10 single point with band energies (11 atoms, 32 k-points, bands at 1 k-point): 12 s on 4 vCPUs (Intel Xeon).", "BoltzTraP2, band interpolation and Boltzmann transport (11 atoms, 4 bands, 784 irreducible k-points): 25 s on 4 vCPUs (AMD EPYC).", "Together these used 22 vCPU-minutes."]}}